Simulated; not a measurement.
{"formula": "KC2O4N5·2H2O", "space_group": "P1", "property": "Bader charges", "method": {"name": "r²SCAN+rVV10, with Bader's analysis of the density", "program": "our DFT code", "known_error": "In our tests on over 100 crystals, our DFT code's and VASP's mean charges of an element differed by 0.01 e in the median, and by about 0.3 e at most, in perchlorates, where our DFT code's match a calculation with all the electrons."}, "notes": ["Sites are numbered by element in the order of the structure's list, and are given only where an element's atoms differ by 0.05 e or more.", "A Bader charge is not an oxidation state: in a salt it's usually smaller, and in an alloy it also counts how the atoms share the space.", "Our own script averages the atoms' charges, and gives any maximum of the density on a bond between two like atoms of a non-metal or metalloid to those atoms.", "The remaining notes are on the crystal's structure and ground state.", "The gap in r²SCAN+rVV10 is typically 20 to 30% too narrow, by our tests."], "values": {"mean_charges_e": {"K": 0.89, "C": 1.44, "O": -0.74, "N": -0.37, "H": 0.62}, "charges_of_unlike_sites_e": {"O1": -0.48, "O2": -0.48, "O3": -0.5, "O4": -1.27, "O5": -0.47, "O6": -1.23, "N1": -0.66, "N2": -0.63, "N3": 0.35, "N4": -1.23, "N5": 0.34}, "mean_basin_volumes_Å3": {"K": 20.1, "C": 5.9, "O": 17.0, "N": 11.0, "H": 2.0}}, "structure": {"cell": {"a": 4.475, "b": 6.217, "c": 7.6, "alpha": 94.8, "beta": 91.28, "gamma": 109.81}, "sites": [["K", "1a", 0.0115, 0.001, -0.0052], ["C", "1a", 0.2289, 0.4633, 0.5825], ["C", "1a", 0.3474, 0.2075, 0.4546], ["O", "1a", 0.0223, 0.7379, 0.6755], ["O", "1a", 0.3469, 0.6608, 0.8569], ["O", "1a", 0.4399, 0.9403, 0.2613], ["O", "1a", 0.6482, 0.2554, 0.9384], ["O", "1a", 0.6278, 0.981, 0.5328], ["O", "1a", 0.7825, 0.6288, 0.1847], ["N", "1a", 0.1016, 0.4383, 0.4171], ["N", "1a", 0.1804, 0.2698, 0.3326], ["N", "1a", 0.1977, 0.6321, 0.7145], ["N", "1a", 0.3865, 0.323, 0.6139], ["N", "1a", 0.4805, 0.0309, 0.4144], ["H", "1a", 0.5791, 0.2913, 0.8253], ["H", "1a", 0.6236, 0.6829, 0.2381], ["H", "1a", 0.6792, 0.3919, 0.021], ["H", "1a", 0.8896, 0.5809, 0.2802]], "relaxed_in": "r²SCAN+rVV10", "starting_structure": "a calculated one from the Materials Cloud three-dimensional crystals database, as copied in the data set Massive Atomic Diversity"}, "ground_state": {"method": "r²SCAN+rVV10", "program": "our DFT code", "energy_above_hull_meV_per_atom": 482, "magnetic_order": "none"}, "run_times": {"this_property": ["Our DFT code, r²SCAN+rVV10 single point with Bader charges (18 atoms, 216 k-points): 28 s on 16 vCPUs (Intel Xeon)."]}}